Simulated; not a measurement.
{"formula": "Rb3Mn2PdCl9", "space_group": "P-3m1", "property": "magnetic ground state among collinear orders", "method": {"name": "r²SCAN+U+rVV10 (U = 1.7 eV on Mn)", "program": "dft", "known_error": "On oxides and halides with a U in our tests, it told rightly whether a magnet has a net moment or is an antiferromagnet in 158 of 184, missed measured ordered moments by 0.3 μB on average, and gave an order to 10 of 11 that really have none. Its competing phases and elements may have used any of our builds. Put on one zero, their energies agreed within 0.13 meV per atom in nine of ten, but about one magnetic run in fifty ended in another state."}, "notes": ["The moments are spins alone, and a site's is that within a sphere whose radius is about 0.4 of its atom's shortest bond.", "A label such as Cl2 counts that element's sites, in the structure's order."], "caution": "Some of these results are doubtful; see the notes after them.", "values": {"magnetic_order": "antiferromagnetic", "kind_of_order_is_decided_in_this_method": true, "net_moment_μB_per_formula_unit": 0.0, "site_moments_μB": {"Mn": [4.36, -4.36], "Pd": [1.14, -1.14], "Cl2": [0.06, -0.06]}, "list_of_orders": [{"order": "the ground state's order (spins opposed in all of the Mn–Mn pairs at 5.02 Å and all of the Mn–Pd pairs at 5.04 Å)", "energy_meV_per_magnetic_atom": -174}, {"order": "Mn opposed to Pd (spins opposed in none of the Mn–Mn pairs at 5.02 Å and all of the Mn–Pd pairs at 5.04 Å)", "energy_meV_per_magnetic_atom": -171}, {"order": "spins opposed in 2/3 of the Mn–Mn pairs at 5.02 Å and 2/3 of the Mn–Pd pairs at 5.04 Å", "energy_meV_per_magnetic_atom": -136}, {"order": "parallel spins", "energy_meV_per_magnetic_atom": 0}]}, "structure": {"cell": {"a": 7.066, "c": 8.654}, "sites": [["Rb", "1a", 0, 0, 0], ["Rb", "2d", "1/3", "2/3", 0.3363], ["Mn", "2d", "1/3", "2/3", 0.832], ["Pd", "1b", 0, 0, 0.5], ["Cl", "3e", 0.5, 0, 0], ["Cl", "6i", 0.1673, 0.8327, 0.6681]], "relaxed_in": "r²SCAN+U+rVV10 (U = 1.7 eV on Mn)", "starting_structure": "a calculated one from the Alexandria database"}, "ground_state": {"method": "r²SCAN+U+rVV10", "program": "dft", "energy_above_hull_meV_per_atom": 15}, "notes_on_the_results": {"notes": ["By their coarse meshes of k-points, the list's energies can be several meV off.", "Spins are opposed in all of the Mn–Pd pairs at 4.99 Å and in all of the Mn–Mn pairs at 5.01 Å. The spins form alternating (001) layers, 2.9 Å apart. The pairs that Cl bridges at over 140° are Mn–Cl–Pd at 4.99 Å (180°), all opposed; and Mn–Cl–Mn at 5.01 Å (180°), all opposed.", "This is the lowest state found from 12 collinear starts. The list's distances and energies, per Mn or Pd atom, are from rougher runs with fewer k-points, on the structure relaxed from parallel spins. With the two compared states relaxed and with the full k-points, this state lies 190 meV per Mn or Pd atom below parallel spins. The list leaves out further states, from −131 up.", "The crystal has moments on Pd, which has no U, and in our tests on such compounds the gap in r²SCAN+U+rVV10 was typically a third of HSE06's."]}}